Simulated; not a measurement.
{"formula": "AlTi4S8", "space_group": "R-3m", "property": "plasma frequency and Fermi velocity", "method": {"name": "r²SCAN", "program": "The DFT code and BoltzTraP2 26.3.1", "known_error": "In our tests on 28 metals, its plasma frequencies missed the measured ones by 13% in the median and were mostly too high, most of all in the magnets Fe and FeSn, at 1.7 and 2.6 times the measured."}, "notes": ["BoltzTraP2 interpolated the bands from 917 irreducible k-points. The sums over the Fermi surface are at 300 K, without spin–orbit coupling, averaged over magnetic domains. The plasma frequency is Drude's, unscreened. All electrons are taken to have one mean free path λ, which isn't calculated. Correlations that make electrons heavier are left out.", "These are the figures of the magnetic order that is given, and can change much with that order.", "The remaining notes are on the crystal's structure and ground state.", "Without a U, r²SCAN can turn an insulating sulfide or selenide with moments into a metal, as r²SCAN did GaV₄S₈ in our tests, though most such metals had no gap in HSE06 either."], "caution": "The crystal's structure or ground state is in some doubt; see the notes after the results.", "structure": {"cell": {"a": 6.803, "c": 17.869}, "sites": [["Al", "3a", 0, 0, 0], ["Ti", "3b", 0, 0, 0.5], ["Ti", "9d", 0.5, 0, 0.5], ["S", "6c", 0, 0, 0.2452], ["S", "18h", 0.163, 0.837, 0.0838]], "relaxed_in": "r²SCAN", "starting_structure": "a calculated one from the Alexandria database"}, "values": {"plasma_frequency_eV": 1.67, "rms_fermi_velocity_1e5_m_per_s": 2.54, "resistivity_times_mean_free_path_1e-16_ohm_m2": 49.5, "lowest_plasma_frequency_eV": 1.2, "highest_plasma_frequency_eV": 1.86, "resistivity_times_mean_free_path_along_best_axis_1e-16_ohm_m2": 40.4, "resistivity_times_mean_free_path_along_worst_axis_1e-16_ohm_m2": 89.6}, "ground_state": {"method": "r²SCAN", "program": "dft", "energy_above_hull_meV_per_atom": 68, "magnetic_order": "antiferromagnetic"}, "notes_on_the_results": {"notes": ["The plasma frequency is 1.86 eV in the ab plane and 1.20 along c, with a root mean square of 1.67. On their own k-mesh, these sums have 0.30 states per eV and atom at the Fermi level.", "The resistivity times λ is 40.4 × 10⁻¹⁶ Ω m² in the ab plane and 89.6 along c, with a harmonic mean of 49.5.", "The remaining notes are on the crystal's structure and ground state.", "The crystal lies 68 meV per atom above another structure of this formula, one built by analogy with a form of GaTi₄S₈, in space group F-43m.", "Only some starts reach its moments, and DFT often gives such a metal moments that the real one lacks, so this one's may not be real."]}, "run_times": {"this_property": ["r²SCAN single point with band energies, 8 runs (26 atoms, 216 k-points, spin-polarised): from 44 s (bands at 126 k-points) to 5.0 min (bands at 458 k-points) on 16 vCPUs, summing to 23 min.", "BoltzTraP2, band interpolation and Boltzmann transport, 4 runs (26 atoms, 16 bands): from 3 s (53 irreducible k-points) to 8 s (917 irreducible k-points) on 4 vCPUs (AMD EPYC), summing to 19 s.", "Together these used 6.2 vCPU-hours."]}}